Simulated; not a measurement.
{"formula": "KNa2CrBr6", "space_group": "R3", "property": "refractive index and optical absorption", "method": {"name": "r²SCAN+U+rVV10 by independent particles, moved to HSE06's gap, without excitons, local fields, phonons or spin–orbit coupling", "program": "dft", "known_error": "We have no test on magnets, and in our tests on 54 other crystals with direct gaps over 1.2 eV, it missed the refractive index measured below the gap by 3% on average."}, "notes": ["In a magnet one shift for all transitions is crude, and those within an ion's own shell, which colour many such crystals, are missing.", "The onsets share the error of HSE06's gap. In our tests on 44 magnetic insulators of 3d metals, HSE06 missed the measured gap, mostly an edge of absorption, by 0.7 eV on average, and was usually too wide.", "Coordinates of k are in the reciprocal axes of the conventional cell.", "The remaining notes are on the crystal's structure and ground state.", "In our tests on five chlorides and bromides, the gap in r²SCAN with a U was up to 1.5 eV too narrow.", "r²SCAN+U+rVV10 can choose the wrong magnetic order, or give one to a crystal that really has none."], "structure": {"cell": {"a": 7.216, "c": 19.573}, "sites": [["K", "3a", 0, 0, 0], ["Na", "3a", 0, 0, 0.1884], ["Na", "3a", 0, 0, 0.7061], ["Cr", "3a", 0, 0, 0.5139], ["Br", "9b", 0.0447, 0.3722, 0.1072], ["Br", "9b", 0.0665, 0.6906, 0.2582]], "relaxed_in": "r²SCAN+U+rVV10 (U = 1 eV on Cr)", "starting_structure": "a calculated one from the Alexandria database"}, "values": {"refractive_index_at_long_wavelengths": 1.81, "electronic_permittivity": 3.29, "refractive_index_at_589_nm": 1.88, "birefringence_at_long_wavelengths": 0.005, "birefringence_at_589_nm": 0.007, "abbe_number": 15, "onset_of_direct_absorption_at_1_per_μm_eV": 3.35, "onset_above_band_gap_eV": 0.06, "onset_of_direct_absorption_at_10_per_μm_eV": 3.57, "direct_absorption_at_589_nm_per_μm": 0, "efficiency_of_an_ideal_solar_cell_0.5_μm_thick_by_direct_absorption_percent": 2.0}, "ground_state": {"method": "r²SCAN+U+rVV10", "program": "dft", "energy_above_hull_meV_per_atom": 54, "magnetic_order": "ferromagnetic"}, "notes_on_the_results": {"notes": ["Every transition is moved up by 0.95 eV, which makes the least direct gap 3.30 eV, as in HSE06. That is also its band gap, to within 0.02 eV.", "The transition across r²SCAN+U+rVV10's least direct gap, at the zone-boundary point k = (0, 0.5, 1), is forbidden or nearly so: its Kane energy 2|p|²/m is under 0.01 eV. The first transition at that point whose mean Kane energy is 1 eV or more lies 2.00 eV higher.", "The polarisations' onsets lie close together: their spread, from where one reaches 1 per μm to where all do, is 0.02 eV.", "Up to 10 eV, the mean ε₂, smoothed by 0.1 eV, has peaks of 1.7 at 3.7 eV, 5.5 at 5.5 eV and 2.0 at 7.3 eV.", "The remaining notes are on the crystal's structure and ground state.", "The spins lie 7.2 Å or more apart and hardly couple, so they would be paramagnetic at all but the lowest temperatures."]}, "run_times": {"this_property": ["HSE06 single point with band energies (10 atoms, 3×3×3 k-mesh, bands at 4 k-points, spin-polarised): 20 s on 16 vCPUs (AMD EPYC).", "r²SCAN+U+rVV10 single point with independent-particle optics (10 atoms, 200 k-points, 101 bands, k·p interpolation between the k-points, spin-polarised): 36 s on 16 vCPUs (Intel Xeon).", "r²SCAN+U+rVV10 single point with independent-particle optics (10 atoms, 200 k-points, 1 k-point for the optics, 25 empty bands, spin-polarised): 27 s on 16 vCPUs (AMD EPYC).", "Together these used 22 vCPU-minutes."]}}